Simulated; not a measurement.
{"formula": "Na2PbNpF8", "space_group": "Pmmm", "property": "relaxed structure and formation energy", "method": {"name": "r²SCAN+U (U = 1 eV on Np)", "program": "dft", "known_error": "On 18 oxides and halides of Np and Pu in our tests, each left out of the fit of its elements' energies, it missed measured formation enthalpies by 0.04 eV per atom on average, but, partly against estimated enthalpies, it put some halides 0.05 to 0.27 too low."}, "notes": ["A learned potential took the relaxation's first steps, and DFT finished it. No distortion of lower symmetry was looked for, except any that an order of spins or orbitals brings, so the crystal may be unstable against one.", "The values with spin–orbit coupling rest on a further run, with no atom moved and the spins started along c. All the others leave it out. Without spin–orbit coupling, the formation energy of a compound of Pb or Bi is probably too low.", "The hull is built from a list of measured and predicted phases of these elements, in the same method. Most of those were relaxed by a learned potential and then loosely by DFT, which in a few left the potential's cell as it was.", "The energies of the metals with a U, and of O₂, F₂ and Cl₂, each have a shift that is fitted to measured formation enthalpies.", "In our tests on halides, partly against estimated enthalpies, the method favoured trivalent Np too much, by up to 0.25 eV per atom, which bears on the energy above the hull.", "A label such as F1 counts that element's sites, in the structure's order.", "The formation energy is relative to bcc Na, fcc Pb, Np's fitted energy and F₂'s fitted energy.", "Our list of phases has no other structure of this formula, so none was compared.", "The moments on neptunium are the spins alone, without the orbital moment, which opposes the spin and is usually as large or larger. The real moments on neptunium, and their order, may be quite different, or they may vanish.", "Neptunium has no stable isotope, so this crystal is radioactive.", "The formation energy isn't corrected for spin–orbit coupling.", "In our tests on NpO₂ and PuO₂, the gap in r²SCAN+U was 0.9 to 1.4 eV too narrow (against the measured gaps in McCleskey et al., J. Appl. Phys. 113, 013515, 2013).", "r²SCAN+U can choose the wrong magnetic order, or give one to a crystal that really has none."], "caution": "Some of these results are doubtful; see the notes after them.", "values": {"formation_energy_eV_per_atom": -3.305, "energy_above_hull_meV_per_atom": 26, "band_gap_eV": 1.94, "gap_is_direct": true, "least_direct_gap_eV": 1.94, "density_g_per_cm3": 5.98, "volume_Å3_per_atom": 14.87, "magnetic_order": "ferromagnetic", "kind_of_order_is_decided_in_this_method": false, "net_moment_μB_per_formula_unit": 3.0, "band_gap_with_spin_orbit_eV": 2.06, "dimensions_of_bonding": 3, "is_polar": false, "nearest_neighbours_Å": {"Np–F": 2.21, "Na–F": 2.3, "Pb–F": 2.45}, "neighbours": {"Na": "8 F (2 at 2.30, 4 at 2.49 and 2 at 2.65 Å) [NaF₈ cube]", "Pb": "8 F (4 at 2.45 and 4 at 2.63 Å) [PbF₈ cube]", "Np": "8 F (4 at 2.21 and 4 at 2.34 Å) [NpF₈ cube]", "F1": "2 Na at 2.30 Å and 2 Pb at 2.45 Å", "F2": "2 Np at 2.34 Å (116° apart) and 2 Na at 2.65 Å", "F3": "1 Np at 2.21 Å, 2 Na at 2.49 Å and 1 Pb at 2.63 Å"}, "shortest_distances_of_other_pairs_Å": {"Na–Na": 3.72, "Na–Pb": 3.91, "Pb–Pb": 3.97, "Np–Np": 3.97}, "lowest_mixture_of_other_formulas": [{"formula": "Na2NpF6", "space_group": "Immm", "share_of_atoms": 0.75, "formation_energy_eV_per_atom": -3.584, "structure_is_from": "our own calculations"}, {"formula": "PbF2", "space_group": "Fm-3m", "share_of_atoms": 0.25, "formation_energy_eV_per_atom": -2.571, "structure_is_from": "the Materials Project"}], "energy_above_that_mixture_meV_per_atom": 26}, "structure": {"cell": {"a": 3.97, "b": 5.606, "c": 8.015}, "sites": [["Na", "2q", 0, 0, 0.2322], ["Pb", "1f", 0.5, 0.5, 0], ["Np", "1h", 0.5, 0.5, 0.5], ["F", "2m", 0, 0.2426, 0], ["F", "2n", 0, 0.2775, 0.5], ["F", "4v", 0.5, 0.2582, 0.2816]], "relaxed_in": "r²SCAN+U (U = 1 eV on Np)", "before_relaxation": {"source": "a calculated one from the Alexandria database", "space_group": "Pmmm", "cell": {"a": 4.008, "b": 5.704, "c": 8.111}, "sites": [["Na", "2q", 0, 0, 0.233], ["Pb", "1f", 0.5, 0.5, 0], ["Np", "1h", 0.5, 0.5, 0.5], ["F", "2m", 0, 0.2436, 0], ["F", "2n", 0, 0.2819, 0.5], ["F", "4v", 0.5, 0.2608, 0.2837]]}}, "notes_on_the_results": {"notes": ["The lowest orders that were compared lie within 1 meV per magnetic atom of each other, so in this method the crystal would order only below about 10 K, if at all, unless other pairs of spins couple more strongly.", "Through its 8 F, Na shares edges with 4 Na, 4 Pb and 4 Np. Through its 8 F, Pb shares edges with 8 Na, 2 Pb and 2 Np. Through its 8 F, Np shares edges with 8 Na, 2 Pb and 2 Np.", "The magnetic order is undecided, since the lowest states are too close to rank with confidence.", "Occupations of the f shells' natural orbitals, out of 1 for each spin, with U = 1 eV on Np: Np, majority 1.00 × 3, 0.12, 0.09, 0.06, 0.05 and minority 0.11, 0.07, 0.05, 0.04, 0.03 × 2, 0.02. These 5f orbitals are found without spin–orbit coupling, which would mix them, so the real states are combinations of them.", "The electrons with a U may settle in several states, and this is the lowest that a search found in this cell.", "The band gap is direct, at the zone-boundary point k = (0.5, 0.5, 0.5). Both edges of the gap belong to the majority spin. The conduction bands are as low at the zone-boundary point k = (0.5, 0.5, 0), to within 0.01 eV. Here k is in the reciprocal axes of the conventional cell."]}, "run_times": {"relaxation_and_ground_state": ["The learned potential PET-OMat, first guess at the structure, which DFT may not use (12 atoms): 11 s on 4 vCPUs (AMD EPYC).", "r²SCAN+U single point, 17 runs: from 18 s (12 atoms, 36 k-points, spin-polarised, light settings) to 98 s (12 atoms, 210 k-points, spin-polarised) on 4 vCPUs (Intel Xeon), summing to 10 min.", "r²SCAN+U single point, 2 runs (spin-polarised): 12 s (12 atoms, 240 k-points) and 15 s (24 atoms, 120 k-points) on 16 vCPUs (AMD EPYC).", "r²SCAN+U search for the lowest filling of the orbitals, 2 runs (12 atoms, 18 k-points, spin-polarised, light settings): 17 to 51 s each on 4 vCPUs (Intel Xeon).", "r²SCAN+U relaxation (12 atoms, 48 k-points, spin-polarised, 6 steps): 85 s on 4 vCPUs (Intel Xeon).", "r²SCAN+U single point with band energies, 3 runs (12 atoms, 240 k-points, spin-polarised): from 16 s (bands at 87 k-points) to 39 s (bands at 26 k-points) on 16 vCPUs, summing to 77 s.", "r²SCAN+U single point with band energies (12 atoms, 36 k-points, bands at 18 k-points, spin-polarised): 38 s on 4 vCPUs (Intel Xeon).", "r²SCAN+U+SOC single point with band energies, 2 runs (12 atoms, 36 k-points): 63 s (bands at 18 k-points) and 2.0 min (with a search for the band edges over many further k-points) on 16 vCPUs (Intel Xeon).", "Together these used 2.2 vCPU-hours."]}}